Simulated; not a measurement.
{"formula": "Sr2AgZnN", "space_group": "P2_1/m", "property": "relaxed structure and formation energy", "method": {"name": "r²SCAN", "program": "dft", "known_error": "On compounds other than oxides and halides in our tests, it missed measured formation enthalpies by 0.06 eV per atom and volumes by 1.6% on average. Its competing phases and elements may have used any of our builds. Put on one zero, their energies agreed within 0.13 meV per atom in nine of ten, but about one magnetic run in fifty ended in another state."}, "notes": ["A learned potential took the relaxation's first steps, and DFT finished it. No distortion of lower symmetry was looked for, except any that an order of spins or orbitals brings, so the crystal may be unstable against one.", "The hull is built from a list of measured and predicted phases of these elements, in the same method. Most of those were relaxed by a learned potential and then loosely by DFT, which in a few left the potential's cell as it was.", "In our tests the cohesive energies of 22 transition metals missed by 0.4 eV per atom on average, and a compound carries its elements' errors in proportion.", "The states at the Fermi level are averaged over about 0.1 eV.", "A label such as Sr1 counts that element's sites, in the structure's order.", "The formation energy is relative to fcc Sr (ferromagnetic in r²SCAN, unlike the real metal; the moments lower that metal by about 8 meV per Sr atom), fcc Ag, hcp Zn and N₂ molecules.", "Our list of phases has no other structure of this formula, so none was compared."], "values": {"formation_energy_eV_per_atom": -0.44, "energy_above_hull_meV_per_atom": 68, "cohesive_energy_eV_per_atom": 2.98, "band_gap_eV": 0.0, "states_at_fermi_level_per_eV_per_atom": 0.35, "unenhanced_sommerfeld_coefficient_mJ_per_K2_per_mol_of_atoms": 0.83, "density_g_per_cm3": 5.01, "volume_Å3_per_atom": 24.01, "magnetic_order": "none", "dimensions_of_bonding": 3, "is_polar": false, "nearest_neighbours_Å": {"Zn–N": 1.92, "Sr–N": 2.54, "Ag–Zn": 2.56}, "neighbours": {"Sr1": "2 N at 2.68 Å (98° apart), 3 Zn (2 at 3.20 and 1 at 3.45 Å), 3 Ag (2 at 3.32 and 1 at 3.55 Å) and 1 Sr at 3.56 Å", "Sr2": "3 N (1 at 2.54 and 2 at 2.70 Å), 2 Zn at 3.29 Å and 2 Ag at 3.39 Å", "Ag": "2 Zn at 2.56 Å (104° apart) and 5 Sr (2 at 3.32, 2 at 3.39 and 1 at 3.55 Å)", "Zn": "1 N at 1.92 Å, 2 Ag at 2.56 Å and 5 Sr (2 at 3.20, 2 at 3.29 and 1 at 3.45 Å)", "N": "1 Zn at 1.92 Å and 5 Sr (1 at 2.54, 2 at 2.68 and 2 at 2.70 Å) [NZnSr₅ octahedron, angles 83 to 98°]"}, "lowest_mixture_of_other_formulas": [{"formula": "Sr2ZnN2", "space_group": "I4/mmm", "share_of_atoms": 0.318, "formation_energy_eV_per_atom": -0.725, "structure_is_from": "the Materials Project"}, {"formula": "SrAg2", "space_group": "Imma", "share_of_atoms": 0.3, "formation_energy_eV_per_atom": -0.287, "structure_is_from": "the Materials Project"}, {"formula": "Sr2N", "space_group": "R-3m", "share_of_atoms": 0.218, "formation_energy_eV_per_atom": -0.683, "structure_is_from": "the Materials Project"}, {"formula": "SrZn5", "space_group": "Pnma", "share_of_atoms": 0.164, "formation_energy_eV_per_atom": -0.26, "structure_is_from": "the Materials Project"}], "energy_above_that_mixture_meV_per_atom": 68}, "structure": {"cell": {"a": 7.294, "b": 4.031, "c": 8.62, "beta": 108.68}, "sites": [["Sr", "2e", 0.1876, 0.25, 0.3738], ["Sr", "2e", 0.1912, 0.25, 0.9618], ["Ag", "2e", 0.6804, 0.25, 0.303], ["Zn", "2e", 0.5478, 0.25, 0.7492], ["N", "2e", 0.8253, 0.25, 0.8339]], "relaxed_in": "r²SCAN", "before_relaxation": {"source": "a calculated one from the Alexandria database", "space_group": "P2_1/m", "cell": {"a": 7.486, "b": 3.95, "c": 8.857, "beta": 109.42}, "sites": [["Sr", "2e", 0.184, 0.25, 0.3731], ["Sr", "2e", 0.1891, 0.25, 0.9654], ["Ag", "2e", 0.6921, 0.25, 0.3012], ["Zn", "2e", 0.5499, 0.25, 0.7467], ["N", "2e", 0.8266, 0.25, 0.8336]]}}, "notes_on_the_results": {"notes": ["Through its 2 N, Sr1 shares an edge with 1 Sr, and corners with 6 Sr (Sr–N–Sr 96 to 176°). Through its 3 N, Sr2 shares edges with 3 Sr, and corners with 6 Sr (Sr–N–Sr 96 to 176°). That count leaves out Ag and Zn.", "No lower state came from starting with parallel spins."]}, "run_times": {"relaxation_and_ground_state": ["The learned potential PET-MAD, first guess at the structure, which DFT may not use (10 atoms): 16 s on 4 vCPUs (AMD EPYC).", "r²SCAN single point, 2 runs (10 atoms): 13 s (144 k-points, light settings) and 21 s (36 k-points, spin-polarised) on 4 vCPUs (AMD EPYC).", "r²SCAN single point, 3 runs (10 atoms): from 5 s (144 k-points, spin-polarised, light settings) to 15 s (360 k-points) on 16 vCPUs (AMD EPYC), summing to 31 s.", "r²SCAN relaxation, 2 runs (10 atoms): 17 s (160 k-points, 7 steps) and 21 s (360 k-points, 5 steps) on 16 vCPUs (AMD EPYC).", "r²SCAN single point with band energies (10 atoms, 192 k-points, bands at 270 k-points): 14 s on 16 vCPUs (AMD EPYC).", "Together these used 25 vCPU-minutes."]}}